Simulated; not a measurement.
{"formula": "La4Bi2SbSe", "space_group": "P2/m", "property": "electric field gradients and quadrupole couplings", "method": {"name": "r²SCAN+rVV10", "program": "dft", "known_error": "In our tests on 74 crystals, 83 quadrupole couplings of various elements lay typically 10% from the measured ones, and within 25% four times in five, though small ones can be far off."}, "notes": ["The gradients are for atoms at rest. Vzz is the tensor's principal value of largest size. A coupling is the size of eQVzz/h, for the isotope's tabulated quadrupole moment Q (Stone, IAEA, INDC(NDS)-0833, 2021, and for Bi arXiv:2503.19488). A site's number counts its element's sites in the structure's order. The gradients are calculated with harder PAW data than usual, which can change the gradients at elements other than Bi by about a tenth.", "Spin–orbit coupling is left out, which can move the gradients at and beside Bi and Sb. In our tests it moved some heavy elements' by next to nothing, and Bi's in Bi₂Se₃ by over half."], "caution": "Some of these results are doubtful; see the notes after them.", "values": {"sites": {"La1": {"Vzz_1e21_V_per_m2": 4.5, "asymmetry": 0.05, "isotope": "139La", "quadrupole_coupling_size_MHz": 22.4, "highest_NQR_line_MHz": 4.81}, "La2": {"Vzz_1e21_V_per_m2": -4.78, "asymmetry": 0.17, "isotope": "139La", "quadrupole_coupling_size_MHz": 23.8, "highest_NQR_line_MHz": 5.09}, "Bi1": {"Vzz_1e21_V_per_m2": 2.27, "asymmetry": 0.06, "Vzz_axis": "at 44° to its shortest bond (to La)", "isotope": "209Bi", "quadrupole_coupling_size_MHz": 23.1, "highest_NQR_line_MHz": 3.86}, "Bi2": {"Vzz_1e21_V_per_m2": 3.77, "asymmetry": 0.43, "Vzz_axis": "at 39° to its shortest bond (to La)", "isotope": "209Bi", "quadrupole_coupling_size_MHz": 38.5, "highest_NQR_line_MHz": 6.32}, "Sb": {"Vzz_1e21_V_per_m2": 1.75, "asymmetry": 0.72, "isotope": "121Sb", "quadrupole_coupling_size_MHz": 23.0, "highest_NQR_line_MHz": 6.36}, "Se": {"Vzz_1e21_V_per_m2": 1.73, "asymmetry": 0.28}}}, "structure": {"cell": {"a": 7.921, "b": 4.582, "c": 7.922, "beta": 109.5}, "sites": [["La", "2m", 0.251, 0, 0.7428], ["La", "2n", 0.2555, 0.5, 0.2587], ["Bi", "1a", 0, 0, 0], ["Bi", "1e", 0.5, 0.5, 0], ["Sb", "1f", 0, 0.5, 0.5], ["Se", "1g", 0.5, 0, 0.5]], "relaxed_in": "r²SCAN+rVV10", "starting_structure": "a calculated one from the Alexandria database"}, "ground_state": {"method": "r²SCAN+rVV10", "program": "dft", "energy_above_hull_meV_per_atom": 10, "magnetic_order": "none"}, "notes_on_the_results": {"notes": ["By Löwdin's projections, Bi1's p orbital along the axis of Vzz holds 1.28 electrons, and the two across it 1.28 each on average; Bi2's p orbital along the axis of Vzz holds 1.28 electrons, and the two across it 1.28 each on average. These counts move charge from anions to cations, so they compare only between sites with like neighbours, and to about 0.03 electron. In our tests an imbalance of under 0.2 electron followed the gradient poorly.", "At La1, La2, Sb and Se, a coarser mesh of k-points may change the gradient by up to a quarter, or by 0.04 × 10²¹ V/m² where it is small."]}, "run_times": {"this_property": ["r²SCAN+rVV10 single point with electric field gradients, 2 runs (8 atoms, 800 eV cutoff): 80 s (686 k-points) and 2.2 min (1,458 k-points) on 16 vCPUs (AMD EPYC).", "r²SCAN+rVV10 single point (8 atoms, 336 k-points): 24 s on 16 vCPUs (AMD EPYC).", "Together these used 63 vCPU-minutes."]}}